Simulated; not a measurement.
{"formula": "NaMnCl3", "space_group": "R-3", "property": "infrared spectrum", "method": {"name": "r²SCAN+U (U = 1.7 eV on Mn), from the harmonic vibrations at Γ and the Born charges, with those charges from Berry phases, and with the electronic permittivity in HSE06", "program": "dft", "known_error": "In our tests of r²SCAN on 200 measured infrared and Raman lines of 41 crystals, half of the frequencies were within 1.6% and nine in ten within 7%, soft ones worst, but no intensity was compared with a measurement; none of those tests was on a magnet."}, "notes": ["In our tests HSE06's electronic permittivity was 5% below the measured one in MnO, and 7 to 25% below PBEsol+U's in four oxides.", "By symmetry, the optical modes are 5Ag + 5Eg, seen in Raman spectra alone; and 4Au + 4Eu, seen in infrared spectra alone.", "Only a few kinds of bond are examined in naming a mode's motion, so it may also stretch others.", "The lines are at their harmonic, transverse frequencies. Stability away from Γ wasn't calculated. Intensities are areas, averaged over directions and for a mole of the formula as it's written. A relative one has the largest as 100, and is null where symmetry forbids the line. Brackets give the direction of the field that is absorbed. Only the main shares of the kinetic energy are given.", "The remaining notes are on the crystal's structure and ground state.", "In our tests on five chlorides and bromides, the gap in r²SCAN with a U was up to 1.5 eV too narrow.", "r²SCAN+U can choose the wrong magnetic order, or give one to a crystal that really has none."], "caution": "The crystal's structure or ground state is in some doubt; see the notes after the results.", "values": {"infrared_active_lines": 8, "strongest_line_cm-1": 196, "its_intensity_km_per_mol": 339, "total_intensity_km_per_mol": 794, "highest_polar_longitudinal_frequency_cm-1": 279, "lines": [{"frequency_cm-1": 88, "symmetry": "Ag", "relative_intensity": null, "raman_active": true, "kinetic_energy": "Cl 43%, Mn 40%, Na 18%"}, {"frequency_cm-1": 91, "symmetry": "Eg", "relative_intensity": null, "raman_active": true, "kinetic_energy": "Cl 96%"}, {"frequency_cm-1": 106, "symmetry": "Au (∥ c)", "relative_intensity": 12, "raman_active": false, "kinetic_energy": "Cl 79%, Na 16%"}, {"frequency_cm-1": 109, "symmetry": "Ag", "relative_intensity": null, "raman_active": true, "kinetic_energy": "Mn 45%, Cl 35%, Na 20%"}, {"frequency_cm-1": 114, "symmetry": "Eu (⊥ c)", "relative_intensity": 18, "raman_active": false, "kinetic_energy": "Cl 70%, Mn 23%"}, {"frequency_cm-1": 124, "symmetry": "Eg", "relative_intensity": null, "raman_active": true, "kinetic_energy": "Mn 41%, Na 37%, Cl 22%"}, {"frequency_cm-1": 136, "symmetry": "Eu (⊥ c)", "relative_intensity": 7, "raman_active": false, "kinetic_energy": "Na 50%, Cl 38%"}, {"frequency_cm-1": 144, "symmetry": "Eg", "relative_intensity": null, "raman_active": true, "kinetic_energy": "Cl 97%", "motion": "stretches Mn–Cl"}, {"frequency_cm-1": 158, "symmetry": "Ag", "relative_intensity": null, "raman_active": true, "kinetic_energy": "Na 56%, Cl 42%"}, {"frequency_cm-1": 176, "symmetry": "Au (∥ c)", "relative_intensity": 31, "raman_active": false, "kinetic_energy": "Na 64%, Cl 35%"}, {"frequency_cm-1": 185, "symmetry": "Eg", "relative_intensity": null, "raman_active": true, "kinetic_energy": "Na 55%, Mn 39%"}, {"frequency_cm-1": 186, "symmetry": "Eu (⊥ c)", "relative_intensity": 40, "raman_active": false, "kinetic_energy": "Cl 73%, Na 20%", "motion": "stretches Mn–Cl"}, {"frequency_cm-1": 196, "symmetry": "Eu (⊥ c)", "relative_intensity": 100, "raman_active": false, "kinetic_energy": "Cl 61%, Mn 28%", "motion": "stretches Mn–Cl"}, {"frequency_cm-1": 212, "symmetry": "Ag", "relative_intensity": null, "raman_active": true, "kinetic_energy": "Cl 82%", "motion": "stretches Mn–Cl"}, {"frequency_cm-1": 224, "symmetry": "Au (∥ c)", "relative_intensity": 15, "raman_active": false, "kinetic_energy": "Mn 49%, Cl 44%", "motion": "stretches Mn–Cl"}, {"frequency_cm-1": 233, "symmetry": "Au (∥ c)", "relative_intensity": 11, "raman_active": false, "kinetic_energy": "Cl 84%, Mn 15%", "motion": "stretches Mn–Cl"}, {"frequency_cm-1": 240, "symmetry": "Ag", "relative_intensity": null, "raman_active": true, "kinetic_energy": "Cl 98%", "motion": "stretches Mn–Cl"}, {"frequency_cm-1": 242, "symmetry": "Eg", "relative_intensity": null, "raman_active": true, "kinetic_energy": "Cl 80%, Mn 16%", "motion": "stretches Mn–Cl"}]}, "structure": {"cell": {"a": 6.601, "c": 18.607}, "sites": [["Na", "6c", 0, 0, 0.1471], ["Mn", "6c", 0, 0, 0.3405], ["Cl", "18f", 0.0111, 0.3707, 0.9222]], "relaxed_in": "r²SCAN+U (U = 1.7 eV on Mn)", "starting_structure": "a measured one from the Crystallography Open Database"}, "ground_state": {"method": "r²SCAN+U", "program": "dft", "energy_above_hull_meV_per_atom": 5, "magnetic_order": "antiferromagnetic", "kind_of_order_is_decided_in_this_method": false}, "notes_on_the_results": {"notes": ["The Born charges, as means over directions and each element's atoms, are 1.17 for Na, 2.24 for Mn and −1.14 for Cl. A line's dipole needn't follow from the mean Born charges, since their principal values run from −1.47 to −0.70 for Cl.", "The remaining notes are on the crystal's structure and ground state.", "The magnetic order is undecided, since the lowest states are too close to rank with confidence."]}, "run_times": {"this_property": ["r²SCAN+U finite-difference Γ-point phonons with their ground state (20 atoms, 25 k-points, spin-polarised): 2.1 min on 16 vCPUs (AMD EPYC).", "r²SCAN+U single point with Berry-phase polarisation, 11 runs (20 atoms, 4×4×4 k-mesh, spin-polarised): 10 to 38 s each on 16 vCPUs, summing to 4.9 min.", "HSE06 single point (20 atoms, 16 k-points, spin-polarised): 29 s on 16 vCPUs (AMD EPYC).", "HSE06 DFPT permittivity and Born charges with their ground state (20 atoms, 16 k-points, further k-points of its own for the field's response, spin-polarised): 3.1 min on 32 vCPUs (Intel Xeon).", "Together these used 3.6 vCPU-hours."]}}